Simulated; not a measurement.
{"formula": "Ba2ZnP2", "space_group": "Cmc2_1", "property": "infrared spectrum", "method": {"name": "r²SCAN+rVV10, from the harmonic vibrations at Γ and the Born charges, with the response to a field in r²SCAN", "program": "dft", "known_error": "In our tests of r²SCAN on 200 measured infrared and Raman lines of 41 crystals, half of the frequencies were within 1.6% and nine in ten within 7%, soft ones worst, but no intensity was compared with a measurement."}, "notes": ["By symmetry, the optical modes are 5A2, seen in Raman spectra alone; and 9A1 + 4B1 + 9B2, seen in both Raman and infrared spectra.", "Only a few kinds of bond are examined in naming a mode's motion, so it may also stretch others.", "The lines are at their harmonic, transverse frequencies. Stability away from Γ wasn't calculated. Intensities are areas, averaged over directions and for a mole of the formula as it's written. A relative one has the largest as 100, and is null where symmetry forbids the line. Brackets give the direction of the field that is absorbed. Only the main shares of the kinetic energy are given."], "caution": "Some of these results are doubtful; see the notes after them.", "structure": {"cell": {"a": 4.266, "b": 17.926, "c": 7.732}, "sites": [["Ba", "4a", 0, 0.0306, 0], ["Ba", "4a", 0, 0.2094, 0.3133], ["Zn", "4a", 0, 0.3827, 0.0971], ["P", "4a", 0, 0.1599, 0.7154], ["P", "4a", 0, 0.4253, 0.8046]], "relaxed_in": "r²SCAN+rVV10", "starting_structure": "a calculated one from the Open Quantum Materials Database"}, "values": {"infrared_active_lines": 22, "strongest_line_cm-1": null}, "ground_state": {"method": "r²SCAN+rVV10", "program": "dft", "energy_above_hull_meV_per_atom": 31, "magnetic_order": "none"}, "notes_on_the_results": {"notes": ["In r²SCAN+rVV10 the gap is only 0.27 eV, under the 0.3 eV that we ask of an infrared spectrum. So the spectrum's numbers are only as calculated, and none but the number of lines counts as a value.", "The second strongest line, at 196 cm⁻¹, is 93% as strong as the strongest, so a small error could make them change places.", "The Born charges, as means over directions and each element's atoms, are 2.53 for Ba, 1.64 for Zn and −3.35 for P. A line's dipole needn't follow from the mean Born charges, since their principal values run from 1.71 to 3.79 for Ba, from 0.53 to 2.50 for Zn and from −4.00 to −2.70 for P.", "The remaining notes are on the crystal's structure and ground state.", "The crystal lies 31 meV per atom above another structure of this formula, one built by analogy with a form of Ba₂ZnAs₂, in space group Ibam.", "In r²SCAN+rVV10, a gap as narrow as this crystal's is often half the real one, or less."]}, "run_times": {"this_property": ["r²SCAN+rVV10 finite-difference Γ-point phonons with their ground state (10 atoms, 160 k-points): 3.2 min on 16 vCPUs (Intel Xeon).", "r²SCAN DFPT permittivity and Born charges with their ground state (10 atoms, 160 k-points, 1,080-point k-mesh for the density and further k-points of its own for the field's response): 3.0 min on 16 vCPUs (Intel Xeon).", "Together these used 99 vCPU-minutes."]}}